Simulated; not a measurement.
{"series": "cyclo[C(CHC)CHCHCHCHCH]*, on the clean faces of conductors", "what_changes": "the face", "about": "These values are gathered from the members' own records, and the series may have further members that aren't given here. A pair of members is compared in the methods that have both. The methods disagree on it if two put it in opposite orders, each by more than any stated margin, and it's otherwise too close to tell if one is within that margin. Signs are counted likewise. A percentage is null where the mean size is within the margin. Agreement between methods doesn't show that they're right.", "quantities": [{"quantity": "the energy of 8 CH4(g) → cyclo[C(CHC)CHCHCHCHCH]* + 13 H2(g), in eV", "methods_and_checks": ["Plane-wave PAW DFT. rev-vdW-DF2 made the structures and vibrations, from starts that learned potentials proposed, and r²SCAN+rVV10, optB88-vdW and RPBE are single points on those structures. optB88-vdW is close kin to rev-vdW-DF2, so their agreement shows little, and RPBE has no dispersion, so it binds large fragments too weakly. A star marks what is adsorbed. Each fragment is alone in its cell on a clean face, where a film that grows is crowded and rough. Energies are electronic, with no zero-point energy unless they say so. Against 9 binding energies of H, O and small molecules on Ru, Rh and Ir, derived from measurements, the mean absolute error was 0.33 eV (29% of the mean size) in rev-vdW-DF2, 0.49 (43%) in r²SCAN+rVV10, 0.33 (29%) in optB88-vdW and 0.29 (25%) in RPBE. In rev-vdW-DF2, all of them were too strong. RPBE's error is mostly that of NH₃ and two alkanes, which it binds too weakly or not at all. In rev-vdW-DF2, 7 differences between them of over 0.2 eV (0.61 on average) were 25% off, and 100% had the right sign. So rev-vdW-DF2 missed our pass mark (0.2 eV and 25%, with differences under 50% off and 85% right in sign). Trends between faces are barely tested. No measured case had a halogen, a precursor or a large ligand, or was on Mo or a compound."], "members": [{"member": "Mo(111)", "rev-vdW-DF2": 6.26, "r²SCAN+rVV10": 7.22, "optB88-vdW": 6.38, "RPBE": 9.05}, {"member": "Ru(0001)", "rev-vdW-DF2": 5.9, "r²SCAN+rVV10": 6.7, "optB88-vdW": 6.14, "RPBE": 9.05}, {"member": "Ru(10-11)", "rev-vdW-DF2": 5.56, "r²SCAN+rVV10": 6.36, "optB88-vdW": 5.81, "RPBE": 8.65}, {"member": "Ru(10-15)", "rev-vdW-DF2": 5.64, "r²SCAN+rVV10": 6.5, "optB88-vdW": 5.9, "RPBE": 8.77}], "agreement": {"margin": 0.05, "all methods but RPBE": {"on_each_member's_sign": {"agree": 4, "disagree": 0}, "on_each_pair's_order": {"agree": 6, "disagree": 0}}, "all methods": {"on_each_member's_sign": {"agree": 4, "disagree": 0}, "on_each_pair's_order": {"agree": 5, "disagree": 0, "too_close_to_tell": 1}}, "r²SCAN+rVV10 against rev-vdW-DF2": {"on_each_member's_sign": {"agree": 4, "disagree": 0}, "on_each_pair's_order": {"agree": 6, "disagree": 0}, "mean_difference": 0.855, "mean_absolute_difference_as_percent_of_the_mean_size": 14.6, "mean_absolute_difference_in_changes_between_members_as_percent_of_their_mean_size": 22.9}, "optB88-vdW against rev-vdW-DF2": {"on_each_member's_sign": {"agree": 4, "disagree": 0}, "on_each_pair's_order": {"agree": 6, "disagree": 0}, "mean_difference": 0.218, "mean_absolute_difference_as_percent_of_the_mean_size": 3.7, "mean_absolute_difference_in_changes_between_members_as_percent_of_their_mean_size": 18.2}, "RPBE against rev-vdW-DF2": {"on_each_member's_sign": {"agree": 4, "disagree": 0}, "on_each_pair's_order": {"agree": 5, "disagree": 0, "too_close_to_tell": 1}, "mean_difference": 3.04, "mean_absolute_difference_as_percent_of_the_mean_size": 52.1, "mean_absolute_difference_in_changes_between_members_as_percent_of_their_mean_size": 47.5}}}]}